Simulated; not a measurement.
{"step": "IrH* + H* → Ir* + H2*", "face": "IrAl(110)", "about": "Part of a network of reactions for the thermal atomic layer deposition of IrAl on itself. The slab was cut from the crystal at rev-vdW-DF2's lattice (a = 3.006 Å), and is 6.5 Å thick, with its lowest 50% of atoms held and Al and Ir outermost. In rev-vdW-DF2 it had the lowest surface energy, by only 1 to 3%, of 8 endings of 5 low-index faces that aren't polar, each in its smallest cell, at chemical potentials midway between those of the film's equilibria with its two neighbouring solids. In rev-vdW-DF2's tests of this slab with Cl, CO and an adatom, a finer k-mesh than the energies' moved an energy of adsorption by up to 0.04 eV (2.2%), a wider cell (where the site was the same) by 0.02 eV (1.0%), and more held layers by 0.08 eV (4.1%), where the percentages are of those energies' mean size.", "method": "Plane-wave PAW DFT in our DFT code. rev-vdW-DF2 made the structures and vibrations, from starts that learned potentials proposed, and r²SCAN+rVV10, optB88-vdW and RPBE are single points on those structures. optB88-vdW is close kin to rev-vdW-DF2, so their agreement shows little, and RPBE has no dispersion, so it binds large fragments too weakly. A star marks what is adsorbed. Each fragment is alone in its cell on a clean face, where a film that grows is crowded and rough. Energies are electronic, with no zero-point energy unless they say so. The slab is Al32Ir32, with its lowest 32 atoms held, in a cell of 1.02 nm² by 25 Å, with a dipole correction. Its k-mesh is 2×2 shifted for structures and 3×3 for energies, which are extrapolated from a Gaussian smearing of 0.2 eV. Each energy had a search for lower electronic states. rev-vdW-DF2's also tested for a magnet, and the other methods have spin only where it found one. Wavenumbers are with the slab held still, so by the reduced mass the stretch of a bond to one of its atoms is too low, by up to about half where that atom is much the lighter. Reactants and products are each at their lowest found, and apart, from runs that aren't among those timed here. For a metal complex that any cycle doses, a whole silane, H2, O2, O3 and N2O, that is only among the forms in which it lands from the gas. Atoms count as bonded within 1.22 times the sum of their covalent radii plus 0.1 Å, and hollows of different stacking aren't told apart.", "search": "The learned potential PET-MAD began 36 scans and 80 guesses with the bonds half made, and refined the lowest, which it also tried at 24 other places. Another learned potential climbed from 32 copies of the lowest tops. DFT tried 1 of the lowest paths, and a lower one may exist. Moves between sites and conformers are taken to be faster than the step. One calculator jumped between all these structures, which is the likely cause of any warning on its trajectory's energy.", "known_errors": ["Against 15 barriers of small molecules on Ru, Rh, Ir and NiAl, derived from measurements (three are those of functionals that match molecular beams, one of them RPBE), the mean absolute error was 0.41 eV (46% of the mean size) in rev-vdW-DF2, 0.50 (55%) in r²SCAN+rVV10, 0.35 (39%) in optB88-vdW and 0.16 (18%) in RPBE. On average rev-vdW-DF2 put the 7 from the gas 0.56 eV (77%) too low, the 5 splittings on the surface 0.29 eV (31%) too low and the 3 recombinations 0.28 eV (22%) too high. In rev-vdW-DF2, 29 differences between them of over 0.2 eV (0.87 on average) were 58% off, and 86% had the right sign. So rev-vdW-DF2 missed our pass mark (0.2 eV and 25%, with differences under 50% off and 85% right in sign). RPBE met it. Trends between faces are barely tested. No measured case had a halogen, a precursor or a large ligand, or was on Mo or a silicide.", "In all 26 whole reactions that were checked against tabulated enthalpies (of metal halides, carbonyls and RuO₄), all four methods put the way from the gaseous precursor to the film too far uphill, by a mean 1.6 to 1.9 eV a molecule (47% to 57% of the mean size). Their spread doesn't show this error, and how it's shared among the steps is unknown.", "A random 162 steps were searched again on PET-MAD alone, about three times as hard and from another seed. In rev-vdW-DF2 its top was over 0.1 eV lower (about 14% of a typical barrier) in 24, and that much higher in 11. Only 10 of the lower ones were converged saddles that lead to the products, and those were at most 0.5 eV lower.", "As a test of the program alone, VASP made r²SCAN+rVV10 single points on the same structures for 1099 steps of smaller fragments without spin. Its barriers differed from our DFT code's by a mean 0.004 eV (0.6% of their mean size), and by at most 0.03."], "outcome": "In DFT a rough band between a minimum of the reactants and one of the products showed no saddle above both, so the top is the highest minimum on it.", "top_above_the_reactants_eV": {"rev-vdW-DF2": 1.13, "r²SCAN+rVV10": 1.36, "optB88-vdW": 1.04, "RPBE": 0.91, "range": "0.45 eV, 41% of their mean size (0.32 eV without RPBE)"}, "reaction_energy_eV": {"rev-vdW-DF2": 1.1, "r²SCAN+rVV10": 1.31, "optB88-vdW": 1.01, "RPBE": 0.93, "range": "0.38 eV, 35% of their mean size (0.30 eV without RPBE)", "signs": "agree"}, "rates": {"about": "By transition-state theory, at kT/h over the highest in free energy of the top and the two sides, with no tunnelling, diffusion or count of equivalent paths. Where two fragments meet, a constant is per site, and is to be multiplied by both coverages. The adsorbate's atoms vibrate harmonically on a rigid slab, with imaginary modes and those under 50 cm⁻¹ raised to that, which understates the entropy of what is loosely bound.", "°C": [200, 300, 400], "forward": {"rev-vdW-DF2_zero_point_change_to_the_top_eV": -0.05, "rev-vdW-DF2_prefactor_over_the_top_at_300_°C_per_s": "4.2e+15", "log10_rate_constant_per_s": {"rev-vdW-DF2": [3.9, 6.1, 7.6], "r²SCAN+rVV10": [1.5, 4.2, 6.0], "optB88-vdW": [4.9, 6.9, 8.3], "RPBE": [5.7, 7.6, 8.9], "range": [4.2, 3.4, 2.9], "range_without_RPBE": [3.4, 2.7, 2.3]}}, "backward": {"rev-vdW-DF2_zero_point_change_to_the_top_eV": 0.0, "rev-vdW-DF2_prefactor_over_the_top_at_300_°C_per_s": "2.5e+13", "log10_rate_constant_per_s": {"rev-vdW-DF2": [13.0, 13.1, 13.1], "r²SCAN+rVV10": [12.9, 13.1, 13.1], "optB88-vdW": [13.0, 13.1, 13.1], "RPBE": [13.0, 13.1, 13.1], "range": [0.1, 0.0, 0.0], "range_without_RPBE": [0.1, 0.0, 0.0]}}}, "in_rev-vdW-DF2": {"apart": {"IrH*": "Ir to 2 Al and 2 Ir", "H*": "H to 1 Ir", "Ir*": "Ir to 2 Al and 2 Ir", "H2*": "no bond to the slab"}, "along_the_path": {"before": {"eV_against_the_top_on_the_structures_mesh": -0.97, "parting_Ir1–H2_Å": 1.78, "forming_H2–H3_Å": 2.17, "bonded": "Ir to 2 Al and 2 Ir; H to 1 Ir"}, "top": {"eV_against_the_top_on_the_structures_mesh": 0.0, "parting_Ir1–H2_Å": 4.34, "forming_H2–H3_Å": 0.75, "bonded": "Ir to 2 Al and 2 Ir"}, "after": {"eV_against_the_top_on_the_structures_mesh": 0.0, "parting_Ir1–H2_Å": 4.34, "forming_H2–H3_Å": 0.75, "bonded": "Ir to 2 Al and 2 Ir"}}, "at_the_top": {"bonds_to_the_slab_Å": {"Ir1–Al(s)": [2.33, 2.33], "Ir1–Ir(s)": [2.67, 2.67]}, "own_bonds_Å": {"H2–H3": 0.75}, "bader_charge_e": -1.11, "bader_charges_e": {"Ir1": -1.11, "H2": -0.0, "H3": -0.0}, "work_function_eV": {"clean": 5.22, "with_it": 5.04}, "d_band_centre_of_the_bonded_atoms_when_clean_eV": -1.69, "largest_move_of_a_slab_atom_Å": 0.27, "wavenumbers_cm-1": "75i 48 71 98 109 124 146 147 4294", "structure_Å": "Ir1 0.00 0.00 1.47; H2 -0.43 0.19 5.78; H3 0.26 -0.11 5.83; Al(s) -1.02 -1.44 -0.06; Al(s) 1.02 1.45 -0.06; Ir(s) -1.72 1.21 -0.17; Ir(s) 1.71 -1.21 -0.18"}}, "run_times": ["a search for a fragment's poses with the learned potential PET-MAD (66 atoms): 112 s on 16 vCPUs (Intel Xeon).", "a search for a step's saddles with the learned potential PET-MAD (67 atoms): 1,220 s on 16 vCPUs (AMD EPYC).", "rev-vdW-DF2 search for a saddle and its ends in our DFT code, with the learned potential PET-MAD choosing the steps (67 atoms): 776 s on 16 vCPUs (AMD EPYC).", "rev-vdW-DF2 relaxation of a slab in our DFT code (64 atoms): 18 s on 16 vCPUs (AMD EPYC).", "rev-vdW-DF2 single point on a slab in our DFT code, with a search for lower electronic states, 3 runs (64 to 67 atoms): 13 to 174 s each on 16 vCPUs (AMD EPYC).", "r²SCAN+rVV10 single point on a slab in our DFT code, with a search for lower electronic states, 2 runs (64 to 67 atoms): 79 to 96 s each on 16 vCPUs (AMD EPYC).", "optB88-vdW single point on a slab in our DFT code, with a search for lower electronic states, 2 runs (64 to 67 atoms): 30 to 34 s each on 16 vCPUs (AMD EPYC).", "RPBE single point on a slab in our DFT code, with a search for lower electronic states, 2 runs (64 to 67 atoms): 19 to 26 s each on 16 vCPUs (AMD EPYC).", "searches for saddles and their ends with a learned potential, and not DFT (67 atoms): 5 s on one shared H100.", "rev-vdW-DF2 force constants of an adsorbate by finite differences in our DFT code (67 atoms): 268 s on 16 vCPUs (Intel Xeon)."]}